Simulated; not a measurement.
{"formula": "LaHgSi", "space_group": "Cmcm", "property": "plasma frequency and Fermi velocity", "method": {"name": "r²SCAN", "program": "The DFT code and BoltzTraP2 26.3.1", "known_error": "In our tests on 28 metals, its plasma frequencies missed the measured ones by 13% in the median and were mostly too high, most of all in the magnets Fe and FeSn, at 1.7 and 2.6 times the measured."}, "notes": ["BoltzTraP2 interpolated the bands from 616 irreducible k-points. The sums over the Fermi surface are at 300 K, without spin–orbit coupling. The plasma frequency is Drude's, unscreened. All electrons are taken to have one mean free path λ, which isn't calculated. Correlations that make electrons heavier are left out."], "structure": {"cell": {"a": 4.318, "b": 17.162, "c": 4.027}, "sites": [["La", "4c", 0, 0.101, 0.25], ["Hg", "4c", 0, 0.2902, 0.25], ["Si", "4c", 0, 0.4627, 0.25]], "relaxed_in": "r²SCAN", "starting_structure": "a calculated one from the Open Quantum Materials Database"}, "values": {"plasma_frequency_eV": 4.24, "rms_fermi_velocity_1e5_m_per_s": 6.4, "resistivity_times_mean_free_path_1e-16_ohm_m2": 18.6, "lowest_plasma_frequency_eV": 3.29, "highest_plasma_frequency_eV": 5.3, "resistivity_times_mean_free_path_along_best_axis_1e-16_ohm_m2": 11.8, "resistivity_times_mean_free_path_along_worst_axis_1e-16_ohm_m2": 32.1}, "ground_state": {"method": "r²SCAN", "program": "dft", "energy_above_hull_meV_per_atom": 18, "magnetic_order": "none"}, "notes_on_the_results": {"notes": ["The plasma frequency is 5.30 eV along c, 3.85 along a and 3.29 along b, with a root mean square of 4.24. On their own k-mesh, these sums have 0.42 states per eV and atom at the Fermi level.", "The resistivity times λ is 11.8 × 10⁻¹⁶ Ω m² along c, 22.1 along a and 32.1 along b, with a harmonic mean of 18.6.", "The remaining notes are on the crystal's structure and ground state.", "The crystal lies 18 meV per atom above another structure of this formula, one built by analogy with a form of LaHgGe, in space group C2/m."]}, "run_times": {"this_property": ["r²SCAN single point with band energies (6 atoms, 270 k-points, bands at 102 k-points): 16 s on 4 vCPUs (Intel Xeon).", "r²SCAN single point with band energies, 4 runs (6 atoms, 270 k-points): from 10 s (bands at 616 k-points) to 20 s (bands at 320 k-points) on 16 vCPUs (Intel Xeon), summing to 55 s.", "BoltzTraP2, band interpolation and Boltzmann transport, 3 runs (6 atoms): from 5 s (4 bands, 616 irreducible k-points) to 7 s (5 bands, 238 irreducible k-points) on 4 vCPUs (AMD EPYC), summing to 18 s.", "Together these used 17 vCPU-minutes."]}}